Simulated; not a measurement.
{"step": "Rh(CO)3* → Rh(CO)2* + CO*", "face": "Rh(111)", "about": "Part of a network of reactions for the thermal atomic layer deposition of Rh on itself. The slab was cut from the crystal at rev-vdW-DF2's lattice (a = 3.811 Å), and is 6.6 Å thick, with its lowest 50% of atoms held. In rev-vdW-DF2's tests of this slab with Cl, CO and an adatom, a finer k-mesh than the energies' moved an energy of adsorption by up to 0.01 eV (0.6%), a wider cell (where the site was the same) by 0.04 eV (2.1%), and more held layers by 0.06 eV (3.0%), where the percentages are of those energies' mean size. The clean slab has no moment in rev-vdW-DF2, but r²SCAN+rVV10 has a magnetic state that is 3 meV an atom lower, which isn't used.", "method": "Plane-wave PAW DFT in our DFT code. rev-vdW-DF2 made the structures and vibrations, from starts that learned potentials proposed, and r²SCAN+rVV10, optB88-vdW and RPBE are single points on those structures. optB88-vdW is close kin to rev-vdW-DF2, so their agreement shows little, and RPBE has no dispersion, so it binds large fragments too weakly. A star marks what is adsorbed. Each fragment is alone in its cell on a clean face, where a film that grows is crowded and rough. Energies are electronic, with no zero-point energy unless they say so. The slab is Rh64, with its lowest 32 atoms held, in a cell of 1.01 nm² by 25 Å, with a dipole correction. Its k-mesh is 2×2 shifted for structures and 3×3 shifted for energies, which are extrapolated from a Gaussian smearing of 0.2 eV. Each energy had a search for lower electronic states. rev-vdW-DF2's also tested for a magnet, and the other methods have spin only where it found one. Wavenumbers are with the slab held still, so by the reduced mass the stretch of a bond to one of its atoms is too low, by up to about half where that atom is much the lighter. Reactants and products are each at their lowest found, and apart, from runs that aren't among those timed here. Atoms count as bonded within 1.22 times the sum of their covalent radii plus 0.1 Å, and hollows of different stacking aren't told apart.", "search": "The learned potential PET-MAD began 18 scans and 40 guesses with the bonds half made, and refined the lowest, which it also tried at 24 other places. Another learned potential climbed from 32 copies of the lowest tops. DFT tried 3 of the lowest paths, and a lower one may exist. Moves between sites and conformers are taken to be faster than the step. One calculator jumped between all these structures, which is the likely cause of any warning on its trajectory's energy.", "known_errors": ["Against 15 barriers of small molecules on Ru, Rh, Ir and NiAl, derived from measurements (three are those of functionals that match molecular beams, one of them RPBE), the mean absolute error was 0.41 eV (46% of the mean size) in rev-vdW-DF2, 0.50 (55%) in r²SCAN+rVV10, 0.35 (39%) in optB88-vdW and 0.16 (18%) in RPBE. On average rev-vdW-DF2 put the 7 from the gas 0.56 eV (77%) too low, the 5 splittings on the surface 0.29 eV (31%) too low and the 3 recombinations 0.28 eV (22%) too high. In rev-vdW-DF2, 29 differences between them of over 0.2 eV (0.87 on average) were 58% off, and 86% had the right sign. So rev-vdW-DF2 missed our pass mark (0.2 eV and 25%, with differences under 50% off and 85% right in sign). RPBE met it. Trends between faces are barely tested. No measured case had a halogen, a precursor or a large ligand, or was on Mo or a silicide.", "In all 26 whole reactions that were checked against tabulated enthalpies (of metal halides, carbonyls and RuO₄), all four methods put the way from the gaseous precursor to the film too far uphill, by a mean 1.6 to 1.9 eV a molecule (47% to 57% of the mean size). Their spread doesn't show this error, and how it's shared among the steps is unknown.", "A random 162 steps were searched again on PET-MAD alone, about three times as hard and from another seed. In rev-vdW-DF2 its top was over 0.1 eV lower (about 14% of a typical barrier) in 24, and that much higher in 11. Only 10 of the lower ones were converged saddles that lead to the products, and those were at most 0.5 eV lower.", "As a test of the program alone, VASP made r²SCAN+rVV10 single points on the same structures for 1099 steps of smaller fragments without spin. Its barriers differed from our DFT code's by a mean 0.004 eV (0.6% of their mean size), and by at most 0.03."], "outcome": "The top is a saddle that was converged on DFT's forces, with a negative curvature along its mode. DFT relaxations from its two sides gave the structures before and after it. Those could stop at 0.05 eV/Å, so either may be a shelf and no true minimum.", "top_above_the_reactants_eV": {"rev-vdW-DF2": 0.25, "r²SCAN+rVV10": 0.29, "optB88-vdW": 0.2, "RPBE": 0.09, "range": "0.20 eV, 96% of their mean size (0.09 eV without RPBE)"}, "reaction_energy_eV": {"rev-vdW-DF2": -0.18, "r²SCAN+rVV10": -0.18, "optB88-vdW": -0.15, "RPBE": -0.17, "range": "0.03 eV, 18% of their mean size (0.03 eV without RPBE)", "signs": "agree"}, "rates": {"about": "By transition-state theory, at kT/h over the highest in free energy of the top and the two sides, with no tunnelling, diffusion or count of equivalent paths. Where two fragments meet, a constant is per site, and is to be multiplied by both coverages. The adsorbate's atoms vibrate harmonically on a rigid slab, with imaginary modes and those under 50 cm⁻¹ raised to that, which understates the entropy of what is loosely bound.", "°C": [200, 300, 400], "forward": {"rev-vdW-DF2_zero_point_change_to_the_top_eV": -0.01, "rev-vdW-DF2_prefactor_over_the_top_at_300_°C_per_s": "1.0e+13", "log10_rate_constant_per_s": {"rev-vdW-DF2": [10.5, 11.0, 11.3], "r²SCAN+rVV10": [10.0, 10.6, 11.0], "optB88-vdW": [10.9, 11.3, 11.6], "RPBE": [12.1, 12.3, 12.5], "range": [2.1, 1.7, 1.5], "range_without_RPBE": [0.9, 0.7, 0.6]}}, "backward": {"rev-vdW-DF2_zero_point_change_to_the_top_eV": 0.01, "rev-vdW-DF2_prefactor_over_the_top_at_300_°C_per_s": "1.1e+13", "log10_rate_constant_per_s": {"rev-vdW-DF2": [8.3, 9.2, 9.8], "r²SCAN+rVV10": [7.9, 8.8, 9.4], "optB88-vdW": [9.2, 9.8, 10.3], "RPBE": [10.1, 10.6, 11.0], "range": [2.2, 1.8, 1.6], "range_without_RPBE": [1.3, 1.0, 0.9]}}}, "in_rev-vdW-DF2": {"apart": {"Rh(CO)3*": "Rh to 3 Rh; C to 1 Rh (×2); C to 3 Rh", "Rh(CO)2*": "Rh to 3 Rh; C to 1 Rh; C to 3 Rh", "CO*": "C to 3 Rh"}, "along_the_path": {"before": {"eV_against_the_top_on_the_structures_mesh": -0.22, "parting_Rh1–O3_Å": 2.26, "bonded": "Rh to 3 Rh; C to 3 Rh; C to 1 Rh (×2)"}, "top": {"eV_against_the_top_on_the_structures_mesh": 0.0, "parting_Rh1–O3_Å": 3.22, "bonded": "Rh to 3 Rh; C to 2 Rh; C to 1 Rh (×2)"}, "after": {"eV_against_the_top_on_the_structures_mesh": -0.16, "parting_Rh1–O3_Å": 3.89, "bonded": "Rh to 3 Rh; C to 3 Rh; C to 1 Rh (×2)"}}, "at_the_top": {"bonds_to_the_slab_Å": {"Rh1–Rh(s)": [2.54, 2.69, 2.71], "C2–Rh(s)": [2.0, 2.0], "C4–Rh(s)": [1.96], "C6–Rh(s)": [1.96]}, "own_bonds_Å": {"C2–O3": 1.19, "Rh1–C4": 2.0, "C4–O5": 1.18, "Rh1–C6": 1.99, "C6–O7": 1.18}, "bader_charge_e": -0.47, "bader_charges_e": {"Rh1": 0.31, "C2": 0.77, "O3": -1.08, "C4": 0.84, "O5": -1.07, "C6": 0.83, "O7": -1.07}, "work_function_eV": {"clean": 5.43, "with_it": 5.76}, "d_band_centre_of_the_bonded_atoms_when_clean_eV": -1.77, "largest_move_of_a_slab_atom_Å": 0.18, "wavenumbers_cm-1": "63i 42 60 76 90 159 176 203 207 302 334 366 379 386 389 415 426 486 1758 1794 1815", "structure_Å": "Rh1 0.00 0.00 2.18; C2 3.17 -0.59 1.56; O3 3.12 -0.58 2.74; C4 -0.37 -1.96 2.10; O5 -0.57 -2.67 3.03; C6 -1.87 0.67 2.11; O7 -2.59 0.88 3.02; Rh(s) -0.26 -1.80 0.16; Rh(s) -1.66 0.65 0.16; Rh(s) 1.09 0.65 -0.02; Rh(s) 2.45 -1.75 0.09; Rh(s) 3.79 0.62 0.09"}}, "notes_on_the_results": {"doubts": ["Rh(CO)3* has a ligand that touches its Rh only by another atom than the usual C, which is 2.65 Å away.", "Rh(CO)2* has a ligand that touches its Rh only by another atom than the usual C, which is 2.59 Å away."]}, "run_times": ["a search for a fragment's poses with the learned potential PET-MAD (71 atoms): 614 s on 16 vCPUs (AMD EPYC).", "a search for a step's saddles with the learned potential PET-MAD (71 atoms): 1,437 s on 16 vCPUs (AMD EPYC).", "rev-vdW-DF2 search for a saddle and its ends in our DFT code, with the learned potential PET-MAD choosing the steps, 2 runs (71 atoms): 471 to 814 s each on 16 vCPUs (AMD EPYC).", "rev-vdW-DF2 relaxation of a slab in our DFT code (64 atoms): 27 s on 16 vCPUs (AMD EPYC).", "rev-vdW-DF2 single point on a slab in our DFT code, with a search for lower electronic states, 3 runs (64 to 71 atoms): 18 to 583 s each on 16 vCPUs (AMD EPYC).", "r²SCAN+rVV10 single point on a slab in our DFT code, with a search for lower electronic states, 2 runs (64 to 71 atoms): 101 to 177 s each on 16 vCPUs (AMD EPYC).", "optB88-vdW single point on a slab in our DFT code, with a search for lower electronic states, 2 runs (64 to 71 atoms): 40 to 77 s each on 16 vCPUs (AMD EPYC).", "RPBE single point on a slab in our DFT code, with a search for lower electronic states, 2 runs (64 to 71 atoms): 29 to 87 s each on 16 vCPUs (AMD EPYC).", "searches for saddles and their ends with a learned potential, and not DFT (71 atoms): 19 s on one shared H100.", "rev-vdW-DF2 force constants of an adsorbate by finite differences in our DFT code, 2 runs (71 atoms): 493 to 520 s each on 16 vCPUs (AMD EPYC)."]}